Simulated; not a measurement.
{"formula": "RbGeB3O7", "space_group": "Pna2_1", "property": "spin–orbit splittings at the band edges", "method": {"name": "r²SCAN with spin–orbit coupling", "program": "dft", "known_error": "In our tests on 11 semiconductors with no atom heavier than tellurium, r²SCAN's split-off energies were typically 5% under the measured ones (in Carrier and Wei, arXiv:cond-mat/0403409), while its gaps are usually too narrow, and its spin splittings have had only one test against measurement (Sakano et al., arXiv:1205.3005)."}, "notes": ["The bands, and so the gap, were made self-consistent with spin–orbit coupling, with no atom moved.", "The remaining notes are on the crystal's structure and ground state.", "The gap in r²SCAN is typically 20 to 30% too narrow, by our tests."], "values": {"r²SCAN_gap_without_the_coupling_eV": 5.49, "r²SCAN_gap_with_the_coupling_eV": 5.49, "valence_top_at": "Γ", "conduction_bottom_at": "Γ", "valence_spin_splitting_meV": 0, "valence_spin_splitting_coefficient_α_eV_Å": "under 0.05", "conduction_spin_splitting_meV": 0, "conduction_spin_splitting_coefficient_α_eV_Å": "under 0.05"}, "structure": {"cell": {"a": 9.402, "b": 9.477, "c": 6.974}, "sites": [["Rb", "4a", 0.0166, 0.1729, 0], ["Ge", "4a", 0.241, 0.6007, 0.0175], ["B", "4a", 0.026, 0.2756, 0.5524], ["B", "4a", 0.1506, 0.4254, 0.3113], ["B", "4a", 0.1763, 0.4829, 0.6427], ["O", "4a", 0.0616, 0.3187, 0.3554], ["O", "4a", 0.0861, 0.1353, 0.5916], ["O", "4a", 0.0846, 0.3799, 0.6922], ["O", "4a", 0.1273, 0.7374, 0.0771], ["O", "4a", 0.1916, 0.4385, 0.1229], ["O", "4a", 0.2037, 0.5151, 0.4503], ["O", "4a", 0.2511, 0.0669, 0.2691]], "relaxed_in": "r²SCAN", "starting_structure": "a measured one from the Crystallography Open Database"}, "ground_state": {"method": "r²SCAN", "program": "dft", "energy_above_hull_meV_per_atom": 0, "magnetic_order": "none"}, "notes_on_the_results": {"notes": ["Without the coupling, neither edge is a threefold level that lies clear of the other bands, so no split-off energy is given.", "Spins at the valence edge: the band's two branches lie within 1 meV of each other. Near Γ they have no splitting that is linear in k, or one with a coefficient under 0.05 eV Å.", "Spins at the conduction edge: the band's two branches lie within 1 meV of each other. Near Γ they have no splitting that is linear in k, or one with a coefficient under 0.05 eV Å."]}, "run_times": {"this_property": ["r²SCAN+SOC single point with band energies (48 atoms, 16 k-points, with a search for the band edges over many further k-points): 4.1 min on 16 vCPUs (AMD EPYC)."]}}